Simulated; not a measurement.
{"formula": "CaSnO3", "space_group": "R-3", "property": "Bader charges", "method": {"name": "r²SCAN, with Bader's analysis of the density", "program": "our DFT code", "known_error": "In our tests on over 100 crystals, our DFT code's and VASP's mean charges of an element differed by 0.01 e in the median, and by about 0.3 e at most, in perchlorates, where our DFT code's match a calculation with all the electrons."}, "notes": ["A Bader charge is not an oxidation state: in a salt it's usually smaller, and in an alloy it also counts how the atoms share the space.", "Our own script averages the atoms' charges, and gives any maximum of the density on a bond between two like atoms of a non-metal or metalloid to those atoms.", "The values leave out spin–orbit coupling.", "The remaining notes are on the crystal's structure and ground state.", "A real form can lie above another if it is made at high pressure or temperature. DFT can also misrank two forms, as r²SCAN puts rutile above anatase, and hcp Co above bcc.", "The gap in r²SCAN is typically 20 to 30% too narrow, by our tests."], "values": {"mean_charges_e": {"Ca": 1.6, "Sn": 2.52, "O": -1.37}, "mean_basin_volumes_Å3": {"Ca": 11.9, "Sn": 10.3, "O": 14.9}}, "structure": {"cell": {"a": 5.502, "c": 15.302}, "sites": [["Ca", "6c", 0, 0, 0.1376], ["Sn", "6c", 0, 0, 0.3456], ["O", "18f", 0.0196, 0.3885, 0.924]], "relaxed_in": "r²SCAN", "starting_structure": "a measured one from the Crystallography Open Database"}, "ground_state": {"method": "r²SCAN", "program": "our DFT code", "energy_above_hull_meV_per_atom": 13, "magnetic_order": "none"}, "notes_on_the_results": {"notes": ["The remaining notes are on the crystal's structure and ground state.", "The crystal lies 13 meV per atom above another structure of this formula, a measured one (COD 9015404) in space group Pnma."]}, "run_times": {"this_property": ["Our DFT code, r²SCAN single point with Bader charges (10 atoms, 320 k-points): 11 s on 4 vCPUs (AMD EPYC)."]}}